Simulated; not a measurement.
{"formula": "ZnSiAsP", "space_group": "Cc", "property": "point defect", "of": {"defect": "interstitial H"}, "method": {"name": "r²SCAN supercell at one k-point, searched from several starting structures in PBEsol, corrected for its size, and set against HSE06's band edges", "program": "VASP 6.6.1, with our DFT code for the band edges and the permittivity, and pydefect 0.10.1 for the correction", "known_error": "Hydrogen's levels were 0.07 eV from measured ones on average in eight semiconductors; formation energies were 0.5 eV off for Schottky and Frenkel pairs, nearly all in halides, and a like calculation of neutral oxygen vacancies was 0.8 eV off."}, "notes": ["Charges from +1 to −1 were calculated, in a supercell of 48 atoms whose images lie 10.2 Å apart. There, at one mean-value k-point, away from Γ, VASP relaxed eleven defect structures with PBEsol, and then, with r²SCAN, the best at each charge that the defect held. A relaxation stops, often at its first step in the second functional, once it is predicted to gain under 4 meV more in the first or 8 meV in the second, and that gain is counted. One that runs out of steps may have up to 50 meV left. The size correction (after Kumagai and Oba) uses a static permittivity of 11.8 to 12.0 by axis.", "H₂ is taken as no richer than at 1000 K and 1 bar, and all else is at 0 K.", "Only its likeliest places were calculated, so a lower one may have been missed. Only the nearest neighbours are listed, so longer bonds may be left out.", "The remaining notes are on the crystal's structure and ground state.", "The gap in r²SCAN is typically 20 to 30% too narrow, by our tests."], "structure": {"cell": {"a": 7.771, "b": 7.766, "c": 6.576, "beta": 125.75}, "sites": [["Zn", "4a", 0, 0.1338, 0], ["Si", "4a", 0.0137, 0.3803, 0.4998], ["As", "4a", 0.1403, 0.1307, 0.7499], ["P", "4a", 0.1256, 0.3842, 0.2502]], "relaxed_in": "r²SCAN", "starting_structure": "a calculated one from the Open Quantum Materials Database"}, "values": {"host_band_gap_eV": 1.81, "stable_charges": [1, -1], "transition_levels": [{"charges": "+1/-1", "above_valence_band_eV": 1.02, "below_conduction_band_eV": 0.79}], "formation_energy_with_fermi_level_at_valence_band_top_eV": {"+1": 0.94, "-1": 2.99}, "formation_energy_with_fermi_level_in_mid_gap_eV": 1.85, "growth_for_these_energies": {"favours_the_defect": "most", "chemical_potentials_from_elements_at_0_K_eV": {"H": -0.71}, "in_equilibrium_with": ["H₂ gas at 1000 K and 1 bar"]}}, "ground_state": {"method": "r²SCAN", "program": "our DFT code", "energy_above_hull_meV_per_atom": 4, "magnetic_order": "none"}, "notes_on_the_results": {"notes": ["Aligned by the mean electrostatic potential, HSE06's valence-band top lies 0.27 eV below r²SCAN's, and its conduction-band bottom 0.11 eV above r²SCAN's, whose gap is 1.43 eV with the supercell's settings. Unless it is said below, a deep level stays put while those edges move, so its depth changes by that edge's shift.", "The level (+1/−1) takes more than one electron at once (negative U), and there the charge 0 lies 0.75 eV higher by a hydrogen-like estimate.", "At a charge of +1, it has 1 P at 1.40 Å. At a charge of −1, it has 1 Si at 1.52 Å."]}, "run_times": {"this_property": ["Our DFT code, r²SCAN single point (8 atoms, 60 k-points): 10 s on 4 vCPUs (AMD EPYC).", "Our DFT code, HSE06 single point with band energies (8 atoms, 100 k-points, bands at 3 k-points): 83 s on 16 vCPUs (AMD EPYC).", "Our DFT code, r²SCAN single point with band energies (8 atoms, 128 k-points, bands at 4 k-points): 17 s on 4 vCPUs (AMD EPYC).", "Our DFT code, r²SCAN DFPT Γ-point phonons, permittivity and Born charges with their ground state (8 atoms, 128 k-points, 432-point k-mesh for the density and further k-points of its own for the field's response): 75 s on 16 vCPUs (AMD EPYC).", "pydefect, finite-size charge corrections, 11 runs: 2 s each on 4 vCPUs (AMD EPYC), summing to 22 s.", "Its runs, timed or not, include those on the perfect crystal, and any on an element, but not those behind its hull of competing phases."]}}